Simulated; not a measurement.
{"fragment": "Al(dmap)Cl2", "formula": "AlC5H12NOCl2", "abbreviations": {"dmap": "1-dimethylamino-2-propoxide, C5H12NO"}, "face": "NiAl(110)", "about": "Part of a network of reactions for the thermal atomic layer deposition of NiAl on itself. The slab was cut from the crystal at rev-vdW-DF2's lattice (a = 2.881 Å), and is 6.2 Å thick, with its lowest 50% of atoms held and Al and Ni outermost. In rev-vdW-DF2 it had the lowest surface energy of 8 endings of 5 low-index faces that aren't polar, each in its smallest cell, at chemical potentials midway between those of the film's equilibria with its two neighbouring solids. In rev-vdW-DF2's tests of this slab with Cl, CO and an adatom, a finer k-mesh than the energies' moved an energy of adsorption by up to 0.02 eV (1.2%), a wider cell (where the site was the same) by 0.01 eV (1.1%), and more held layers by 0.04 eV (2.9%), where the percentages are of those energies' mean size.", "method": "Plane-wave PAW DFT. rev-vdW-DF2 made the structures and vibrations, from starts that learned potentials proposed, and r²SCAN+rVV10, optB88-vdW and RPBE are single points on those structures. optB88-vdW is close kin to rev-vdW-DF2, so their agreement shows little, and RPBE has no dispersion, so it binds large fragments too weakly. A star marks what is adsorbed. Each fragment is alone in its cell on a clean face, where a film that grows is crowded and rough. Energies are electronic, with no zero-point energy unless they say so. The slab is Al56Ni56, with its lowest 56 atoms held, in a cell of 1.64 nm² by 25 Å, with a dipole correction. Its k-mesh is 2×2 shifted for structures and 3×3 for energies, which are extrapolated from a Gaussian smearing of 0.2 eV. Each energy had a search for lower electronic states. rev-vdW-DF2's also tested for a magnet, and the other methods have spin only where it found one. Free molecules and solids were relaxed in rev-vdW-DF2 too, in cells and meshes of their own, and each method has one cutoff for them and the slab. Atoms count as bonded within 1.22 times the sum of their covalent radii plus 0.1 Å, and hollows of different stacking aren't told apart. Wavenumbers are with the slab held still, so by the reduced mass the stretch of a bond to one of its atoms is too low, by up to about half where that atom is much the lighter.", "search": "The learned potential PET-MAD relaxed 112 starts, which were made by docking it at random sites. It then tried 96 changes to the lowest. Another learned potential relaxed 144 more starts. DFT relaxed 4 of the proposed structures.", "known_errors": ["Against 9 binding energies of H, O and small molecules on Ru, Rh and Ir, derived from measurements, the mean absolute error was 0.33 eV (29% of the mean size) in rev-vdW-DF2, 0.49 (43%) in r²SCAN+rVV10, 0.33 (29%) in optB88-vdW and 0.29 (25%) in RPBE. In rev-vdW-DF2, all of them were too strong. RPBE's error is mostly that of NH₃ and two alkanes, which it binds too weakly or not at all. In rev-vdW-DF2, 7 differences between them of over 0.2 eV (0.61 on average) were 25% off, and 100% had the right sign. So rev-vdW-DF2 missed our pass mark (0.2 eV and 25%, with differences under 50% off and 85% right in sign). Trends between faces are barely tested. No measured case had a halogen, a precursor or a large ligand, or was on Mo or a compound.", "In all 26 whole reactions that were checked against tabulated enthalpies (of metal halides, carbonyls and RuO₄), all four methods put the way from the gaseous precursor to the film too far uphill, by a mean 1.6 to 1.9 eV a molecule (47% to 57% of the mean size). Their spread doesn't show this error, and how it's shared among the steps is unknown.", "A random 75 early fragments were searched again, about three times as hard and from another seed. In rev-vdW-DF2 that found a state over 0.1 eV lower (3% of a mean formation energy) in 6 of them, by at most 0.8 eV. The larger ones among them had had about 50 to 65 starts on PET-MAD, where later ones have 112."], "first_starts_that_became_something_else_on_PET-MAD": {"Al(dmap)Cl* + Cl*": 39, "Al(dmap)* + 2 Cl*": 4}, "in_rev-vdW-DF2": {"bonded": "Al to 2 Al and 1 Ni; O to 1 Al; Cl to 1 Al", "bonds_to_the_slab_Å": {"Al1–Ni(s)": [2.4], "Al1–Al(s)": [3.0, 3.17], "O8–Al(s)": [1.89], "Cl21–Al(s)": [2.31]}, "own_bonds_Å": {"C2–C6": 1.52, "Al1–O8": 1.9, "C6–O8": 1.45, "C6–C9": 1.52, "Al1–N12": 2.1, "C9–N12": 1.49, "N12–C13": 1.49, "N12–C17": 1.49, "Al1–Cl21": 2.68, "Al1–Cl22": 2.19}, "bader_charge_e": -0.41, "bader_charges_e": {"Al1": 2.17, "C2": 0.01, "C6": 0.47, "O8": -1.42, "C9": 0.28, "N12": -1.11, "C13": 0.27, "C17": 0.28, "Cl21": -0.83, "Cl22": -0.82}, "work_function_eV": {"clean": 4.87, "with_it": 3.97}, "d_band_centre_of_the_bonded_atoms_when_clean_eV": -1.54, "largest_move_of_a_slab_atom_Å": 0.19, "wavenumbers_cm-1": "37 40 50 59 79 95 104 116 141 155 177 194 223 237 249 273 291 299 312 351 382 421 437 486 499 504 613 821 845 913 922 974 997 1045 1070 1084 1117 1169 1172 1221 1267 1300 1328 1357 1363 1390 1412 1426 1430 1434 1441 1443 1453 1459 2882 2919 2929 2932 2937 2995 2997 2997 3012 3031 3033 3074", "poses_and_their_eV_above_it_on_the_structures_mesh": [["Al to 2 Al and 1 Ni; O to 1 Al; Cl to 1 Al", 0.0], ["Al to 2 Al and 1 Ni; O to 1 Al; Cl to 1 Al", 0.04], ["Al to 2 Al and 1 Ni; O to 1 Al; Cl to 1 Al", 0.18], ["Al to 2 Al and 2 Ni; O to 1 Al; Cl to 1 Al", 0.3]], "structure_Å": "Al1 0.00 0.00 2.16; C2 0.12 -3.86 3.46; H3 -0.93 -3.63 3.71; H4 0.14 -4.55 2.61; H5 0.59 -4.36 4.33; C6 0.87 -2.59 3.12; H7 1.90 -2.84 2.80; O8 0.24 -1.88 2.04; C9 0.89 -1.61 4.29; H10 1.61 -1.94 5.07; H11 -0.11 -1.56 4.74; N12 1.24 -0.23 3.85; C13 2.68 -0.15 3.49; H14 3.30 -0.35 4.37; H15 2.89 0.86 3.10; H16 2.92 -0.88 2.71; C17 0.98 0.70 4.98; H18 -0.10 0.72 5.19; H19 1.53 0.35 5.87; H20 1.32 1.70 4.71; Cl21 0.46 2.63 2.47; Cl22 -1.93 0.19 3.19; Al(s) -2.02 1.13 -0.01; Al(s) 0.37 -2.23 0.18; Ni(s) 0.32 0.30 -0.20; Al(s) 0.34 2.79 0.17"}, "run_times": ["a search for a fragment's poses with the learned potential PET-MAD (134 atoms): 1,229 s on 16 vCPUs (AMD EPYC).", "relaxations with a learned potential, and not DFT (134 atoms): 32 s on one shared H100.", "rev-vdW-DF2 relaxation of a slab, 5 runs (112 to 134 atoms): 39 to 464 s each on 16 vCPUs (AMD EPYC).", "rev-vdW-DF2 single point on a slab, with a search for lower electronic states, 3 runs (112 to 134 atoms): 30 to 495 s each on 16 vCPUs (AMD EPYC).", "r²SCAN+rVV10 single point on a slab, with a search for lower electronic states, 2 runs (112 to 134 atoms): 181 to 340 s each on 16 vCPUs (AMD EPYC).", "optB88-vdW single point on a slab, with a search for lower electronic states, 2 runs (112 to 134 atoms): 49 to 129 s each on 16 vCPUs (AMD EPYC).", "RPBE single point on a slab, with a search for lower electronic states, 2 runs (112 to 134 atoms): 39 to 97 s each on 16 vCPUs (AMD EPYC).", "rev-vdW-DF2 force constants of an adsorbate by finite differences in the DFT code, 4 runs (134 atoms): 1,122 to 1,424 s each on 16 vCPUs (AMD EPYC)."]}